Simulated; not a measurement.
{"formula": "Ra2Zn2Sb2O", "space_group": "P6_3/mmc", "property": "orbital make-up of the electronic states", "method": {"name": "r²SCAN+rVV10, with Löwdin's projections of the states", "program": "our DFT code", "known_error": "In our tests on 61 crystals, our DFT code and VASP agreed within 0.05 eV on a centre and 1 point on a share nine times in ten, but another choice of orbitals often changes a share by 10 to 60% of itself, and typically moves a centre by 0.1 eV, or by 0.3 for an early metal's d and 0.7 for a metal's p."}, "notes": ["Our DFT code projects the states on free atoms' orbitals, made orthogonal by Löwdin's method, and our own script averages over energy, so counts and shares are approximate.", "A shell's centre is the mean energy of the middle 80% of its filled states, over all its element's atoms, and its marks are the means around their 10% and 90% points. Its count includes its share of the bonds, so a formally empty shell has one too.", "What a shell has below the lowest energy that is counted, as in the 2s bands of N, O and F, is left out, so its count can be short.", "In our tests against measurement (in arXiv:1505.05245 and arXiv:2007.11150), r²SCAN put the d states of Zn and Cd 1.6 to 3.2 eV too high.", "Energies are from the valence-band top, and states are counted down to −12 eV, or −17 for Zn 3d and Sb 5s. A shell may have gaps between its marks, so its centre is a mean and needn't be a level. Weight in a distant band can pull a mark far out, and the centre too.", "The shares of the highest filled and the lowest empty state are means over any states that are degenerate with them. Those within 0.3 eV can differ, since a flatter band nearby can outweigh that state.", "The rest of the states lies in shells that aren't named, such as most elements' outer s, or in no orbital, as between the atoms. At the lowest empty state it is so large that the named shells are a poor description. Most metals' empty p shells aren't projected on, so their neighbours' counts and shares take in part of that weight.", "The empty d shell of Ra is projected on for the shares, and not for the counts.", "The d shell of Ra is wide enough to take in part of the neighbours' states, so its weight in the filled states can be too high.", "These states are calculated without spin–orbit coupling, which would split Sb 5p.", "The remaining notes are on the crystal's structure and ground state.", "Nearly all the compounds of Ra from which the hull is built are copies of like elements' compounds, so a missing competing phase is likelier than usual.", "The gap of an oxide of Zn, Cd, In or tetravalent Sn in r²SCAN+rVV10 is often half the real one.", "With spin–orbit coupling a gap in r²SCAN+rVV10 is usually too narrow, so it needn't be nearer the real one than the gap without."], "values": {"filled_shells": {"Zn 3d": {"electrons_per_atom": 10.0, "centre_eV": -7.04, "lower_mark_eV": -7.3, "upper_mark_eV": -6.7}, "Sb 5s": {"electrons_per_atom": 1.8, "centre_eV": -8.76, "lower_mark_eV": -10.1, "upper_mark_eV": -5.9}, "Sb 5p": {"electrons_per_atom": 4.7, "centre_eV": -1.77, "lower_mark_eV": -4.2, "upper_mark_eV": -0.7}, "O 2p": {"electrons_per_atom": 5.4, "centre_eV": -3.04, "lower_mark_eV": -6.6, "upper_mark_eV": -1.5}}, "shares_within_0.3_eV_of_the_valence_band_top_percent": {"Sb 5p": 81, "O 2p": 7, "Ra 6d": 4, "Zn 3d": 2, "the rest": 6}, "shares_within_0.3_eV_of_the_conduction_band_bottom_percent": {"Ra 6d": 53, "Sb 5p": 12, "Sb 5s": 7, "Zn 3d": 1, "the rest": 28}, "shares_of_the_highest_filled_state_percent": {"Sb 5p": 84, "O 2p": 7, "Zn 3d": 2, "Ra 6d": 1, "the rest": 5}, "shares_of_the_lowest_empty_state_percent": {"Sb 5s": 32, "Ra 6d": 12, "Sb 5p": 2, "the rest": 54}}, "structure": {"cell": {"a": 4.661, "c": 20.528}, "sites": [["Ra", "2a", 0, 0, 0], ["Ra", "2b", 0, 0, 0.25], ["Zn", "4f", "1/3", "2/3", 0.1508], ["Sb", "4f", "1/3", "2/3", 0.6154], ["O", "2c", "1/3", "2/3", 0.25]], "relaxed_in": "r²SCAN+rVV10", "starting_structure": "a guess, made by putting other elements into another crystal's structure, with its cell estimated from like compounds, by learned potentials and a fit to DFT's volumes"}, "ground_state": {"method": "r²SCAN+rVV10", "program": "our DFT code", "energy_above_hull_meV_per_atom": 0, "magnetic_order": "none"}, "run_times": {"this_property": ["Our DFT code, r²SCAN+rVV10 single point with density of states, 2 runs (14 atoms, 147 k-points, 588-point k-mesh for the density of states): 15 to 42 s each on 16 vCPUs.", "Of these, the runs added for the analysis of the shells (methods run: r²SCAN+rVV10) used 4.0 vCPU-minutes.", "Of these, the runs added for the analysis of the band edges (methods run: r²SCAN+rVV10) used 11 vCPU-minutes.", "A calculation may also rest on runs that weren't added for it."]}}